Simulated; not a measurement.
{"formula": "Sn2OF2", "space_group": "C2/m", "property": "band gap under pressure", "method": {"name": "r²SCAN+rVV10, from cells of slightly less and more volume with the shape and atoms relaxed, at 0 K", "program": "dft", "known_error": "In our tests of r²SCAN on nine mostly stiff crystals without moments, the gap's dE/d ln V was on average 1.0 eV from the measured one and its dE/dP 7 meV per GPa, though a soft crystal's error per GPa can be many times that."}, "notes": ["Its molecules, chains or layers are only weakly bound to one another, so the modulus, and any slope per GPa, is rough.", "The slopes leave out spin–orbit coupling, which can change them.", "The remaining notes are on the crystal's structure and ground state.", "The gap in r²SCAN+rVV10 is typically 20 to 30% too narrow, by our tests."], "caution": "The crystal's structure or ground state is in some doubt; see the notes after the results.", "values": {"gap_slope_with_pressure_meV_per_GPa": -179, "gap_slope_with_log_volume_eV": 4.33, "least_direct_gap_slope_with_log_volume_eV": 4.06, "hydrostatic_bulk_modulus_GPa": 24.2}, "structure": {"cell": {"a": 9.216, "b": 7.872, "c": 5.013, "beta": 97.35}, "sites": [["Sn", "4g", 0, 0.2083, 0], ["Sn", "4i", 0.288, 0, 0.4861], ["O", "4i", 0.1071, 0, 0.1987], ["F", "8j", 0.1768, 0.1816, 0.7046]], "relaxed_in": "r²SCAN+rVV10", "starting_structure": "a measured one from the Crystallography Open Database"}, "ground_state": {"method": "r²SCAN+rVV10", "program": "dft", "energy_above_hull_meV_per_atom": 12, "band_gap_eV": 2.62, "band_gap_with_spin_orbit_eV": 2.61, "magnetic_order": "none"}, "notes_on_the_results": {"notes": ["With 2% less and more volume (steps of 0.02 in ln V), and the shape and atoms relaxed, the pressure changes by +0.53 and −0.44 GPa, which is a bulk modulus of 24.2 GPa. Each 1% of volume changes a by 0.26%, b by 0.53% and c by 0.18%, and the angles too.", "The r²SCAN+rVV10 gap changes by −87 meV when squeezed and by +86 meV when stretched, so dE/d ln V is 4.33 eV and dE/dP is −178.8 meV per GPa.", "The least direct gap changes by −83 meV when squeezed and by +80 meV when stretched, so its dE/d ln V is 4.06 eV and its dE/dP is −167.7 meV per GPa.", "The remaining notes are on the crystal's structure and ground state.", "Learned potentials relaxed some other structures of this formula and put them higher, and DFT didn't calculate them, so one may still be lower."]}, "run_times": {"this_property": ["r²SCAN+rVV10 relaxation in a fixed cell, 9 runs (10 atoms, 224 k-points): from 7 s (1 step) to 19 s (6 steps) on 16 vCPUs, summing to 1.9 min.", "r²SCAN+rVV10 single point with band energies, 3 runs (10 atoms, 54 k-points): from 9 s (bands at 66 k-points) to 10 s (bands at 57 k-points) on 4 vCPUs (AMD EPYC), summing to 29 s.", "Together these used 32 vCPU-minutes."]}}